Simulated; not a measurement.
{"formula": "K6MnF12", "space_group": "R-3", "property": "band gap", "method": {"name": "HSE06, without phonons or spin–orbit coupling", "program": "dft", "known_error": "In our tests HSE06 and r²SCAN disagreed on which magnets are half-metals, as on Co₂MnSi and Co₂FeSi, and we have no test of one spin's gap against measurement."}, "notes": ["HSE06 exaggerates a metal's splitting of the spins, and can make a half-metal of one that really has no such gap, or no moments.", "The calculation keeps the crystal's symmetry, so it could miss a gap that needs orbitals or charges to order, or atoms to pair.", "The remaining notes are on the crystal's structure and ground state.", "r²SCAN+U can choose the wrong magnetic order, or give one to a crystal that really has none."], "caution": "The crystal's structure or ground state is in some doubt; see the notes after the results.", "values": {"band_gap_eV": 0.0, "gap_of_one_spin_eV": 5.46, "sizes_of_the_largest_moments_within_atomic_spheres_μB": {"Mn": 2.55, "F": 0.34}}, "structure": {"cell": {"a": 10.819, "c": 10.351}, "sites": [["K", "18f", 0.0692, 0.479, 0.322], ["Mn", "3a", 0, 0, 0], ["F", "18f", 0.042, 0.1549, 0.9007], ["F", "18f", 0.075, 0.255, 0.4018]], "relaxed_in": "r²SCAN+U (U = 1.7 eV on Mn)", "starting_structure": "a calculated one from the Alexandria database"}, "ground_state": {"method": "r²SCAN+U", "program": "dft", "energy_above_hull_meV_per_atom": 68, "band_gap_eV": 0.0, "magnetic_order": "ferromagnetic"}, "notes_on_the_results": {"notes": ["It is a half-metal in HSE06: the majority spin has a gap of 5.46 eV, with the Fermi level about 2.8 eV above the gap's lower edge.", "In r²SCAN+U it is a half-metal too.", "The remaining notes are on the crystal's structure and ground state.", "The ground state's Fermi level lies less than 0.1 eV above a gap of about 1.1 eV, with 1 electron between them for every 19 atoms, and about 0.1 eV below a gap of about 2.2 eV, with 2 holes between them for every 19 atoms.", "The crystal comes out as a metal with its U, which suits insulators: a U favours moments, and an order of charges or orbitals that would open a gap can be missed."]}, "run_times": {"this_property": ["HSE06 single point with band energies (19 atoms, 54 k-points, bands at 7 k-points, spin-polarised): 2.0 min on 16 vCPUs (Intel Xeon).", "HSE06 single point with band energies (19 atoms, 54 k-points, bands at 7 k-points, spin-polarised): 85 s on 32 vCPUs (Intel Xeon).", "PBEsol+U single point, 6 runs (19 atoms, 2×2×2 k-mesh, spin-polarised): 8 to 18 s each on 4 vCPUs (Intel Xeon), summing to 88 s.", "PBEsol+U search for the lowest filling of the orbitals (19 atoms, 2×2×2 k-mesh, spin-polarised, light settings): 18 s on 4 vCPUs (Intel Xeon).", "Together these used 84 vCPU-minutes."]}}